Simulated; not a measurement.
{"formula": "CaAgSb", "space_group": "Pnma", "property": "Seebeck coefficient against doping and temperature", "of": {"carriers": "electrons"}, "method": {"name": "Boltzmann equation at a constant relaxation time, on HSE06's bands with spin–orbit coupling, as our own script fitted them to its levels and r²SCAN's", "program": "The DFT code and BoltzTraP2 26.3.1", "known_error": "In our tests on five undoped semimetals at 300 K, it had the wrong sign in two, and missed the measured coefficients by 8 to 79 μV/K, while it gave another, Fe₂VAl, a false gap of about 1 eV. In later tests with the DFT code on ScAs and WSi₂, whose bands overlap by over 1 eV, it had the right signs, and missed their small coefficients by up to 7 μV/K. In our tests on 16 doped crystals with gaps under 1 eV in r²SCAN, it missed 66 measured coefficients by 20 μV/K in the median, and nine in ten by under 70. Our checks add no k-points between the lines that a note describes, so a value can occasionally be off by several times what they show, above all where many bands cross near an edge, as in a supercell."}, "notes": ["The undoped values hang on the gap, and the coefficient above all on the assumption that electrons and holes have the same relaxation time. At 300 K they hold only for a perfect crystal, since a real one's defects can outnumber so few carriers.", "Each mass is that of one parabolic band with as many electrons and the same conductivity or Seebeck coefficient. Those are of the electrons alone, and count the undoped crystal's own among them.", "The values without an axis are for grains of all orientations side by side.", "While one sign of carrier conducts, the coefficient depends on how the relaxation time changes with energy, and not on its length. The second set of values has scattering in proportion to the density of states, which in doped crystals missed measurements by more, nearly always falling short, and sometimes had the wrong sign.", "Doping only moves the Fermi level in the static crystal's bands, which is crude at 10²¹ per cm³. Phonon drag and polarons are left out, and whether the crystal can be so doped or so heated isn't calculated.", "The remaining notes are on the crystal's structure and ground state.", "A real form can lie above another if it is made at high pressure or temperature. DFT can also misrank two forms, as r²SCAN puts rutile above anatase, and hcp Co above bcc."], "caution": "Some of these results are doubtful; see the notes after them.", "values": {"net_doping_per_cm3": [1e+18, 1e+19, 1e+20, 1e+21], "seebeck_coefficient_microvolt_per_K": {"300 K": [-491, -296, -123, -36], "600 K": [null, -368, -198, -72], "900 K": [13, -210, -248, -104]}, "seebeck_coefficient_with_scattering_by_density_of_states_microvolt_per_K": {"300 K": [-438, -252, -89, -5], "600 K": [276, -186, -151, -20], "900 K": [194, 153, -160, -37]}, "seebeck_coefficient_by_axis_microvolt_per_K": {"a": {"300 K": [null, null, null, -38], "600 K": [null, null, null, -73], "900 K": [null, null, null, -103]}, "b": {"300 K": [null, null, null, -37], "600 K": [null, null, null, -78], "900 K": [null, null, null, -114]}, "c": {"300 K": [null, null, null, -34], "600 K": [-291, null, -196, -67], "900 K": [-139, -309, -246, -98]}}, "conductivity_over_relaxation_time_1e18_per_ohm_m_s": {"300 K": [0.061, 0.61, 6.0, 54], "600 K": [0.17, 0.61, 5.8, 53], "900 K": [0.85, 0.95, 5.7, 51]}, "conductivity_over_relaxation_time_by_axis_1e18_per_ohm_m_s": {"a": {"300 K": [null, null, null, 24], "600 K": [null, null, null, 23], "900 K": [0.36, null, null, 22]}, "b": {"300 K": [null, null, null, 53], "600 K": [0.23, null, null, 53], "900 K": [1.3, null, null, 52]}, "c": {"300 K": [null, null, null, 85], "600 K": [0.2, null, 9.5, 83], "900 K": [0.9, 1.3, 9.1, 79]}}, "undoped_seebeck_coefficient_microvolt_per_K": {"300 K": 250, "600 K": 97, "900 K": 41}, "undoped_seebeck_coefficient_with_scattering_by_density_of_states_microvolt_per_K": {"300 K": 554, "600 K": 284, "900 K": 193}, "undoped_seebeck_coefficient_by_axis_microvolt_per_K": {"a": {"300 K": null, "600 K": null, "900 K": null}, "b": {"300 K": null, "600 K": null, "900 K": null}, "c": {"300 K": null, "600 K": null, "900 K": null}}, "undoped_conductivity_over_relaxation_time_1e18_per_ohm_m_s": {"300 K": 0.0029, "600 K": 0.18, "900 K": 0.87}, "undoped_conductivity_over_relaxation_time_by_axis_1e18_per_ohm_m_s": {"a": {"300 K": 0.0013, "600 K": 0.076, "900 K": 0.38}, "b": {"300 K": 0.0048, "600 K": 0.29, "900 K": 1.4}, "c": {"300 K": null, "600 K": 0.17, "900 K": 0.89}}, "undoped_carriers_of_each_sign_per_cm3": {"300 K": 1.2e+16, "600 K": 8.9e+17, "900 K": 5e+18}, "fermi_level_above_the_conduction_band_bottom_eV": {"300 K": [-0.08, -0.02, 0.07, 0.34], "600 K": [-0.2, -0.1, 0.04, 0.32], "900 K": [-0.25, -0.19, -0.01, 0.3]}, "conductivity_mass_in_electron_masses": {"300 K": [0.46, 0.46, 0.47, 0.52], "600 K": [0.48, 0.48, 0.48, 0.53], "900 K": [0.49, 0.49, 0.5, 0.55]}, "seebeck_mass_in_electron_masses": {"300 K": [0.98, 0.99, 1.0, 1.2], "600 K": [null, 1.0, 1.0, 1.2], "900 K": [1.1, 1.1, 1.1, 1.3]}, "highest_power_factor_over_relaxation_time_1e10_W_per_m_K2_s": {"300 K": 9.0, "600 K": null, "900 K": 55}, "doping_at_that_power_factor_per_cm3": {"300 K": 9e+19, "600 K": null, "900 K": 1e+21}, "seebeck_coefficient_at_that_power_factor_microvolt_per_K": {"300 K": -127, "600 K": null, "900 K": -104}, "with_a_coefficient_of_at_least_100_microvolt_per_K": {"highest_power_factor_over_relaxation_time_1e10_W_per_m_K2_s": {"600 K": null}, "doping_at_that_power_factor_per_cm3": {"600 K": null}, "seebeck_coefficient_at_that_power_factor_microvolt_per_K": {"600 K": null}}, "gap_of_these_bands_eV": 0.33}, "structure": {"cell": {"a": 7.713, "b": 4.586, "c": 8.47}, "sites": [["Ca", "4c", 0.0223, 0.25, 0.1932], ["Ag", "4c", 0.1382, 0.25, 0.5634], ["Sb", "4c", 0.2566, 0.25, 0.8847]], "relaxed_in": "r²SCAN", "starting_structure": "a measured one from the Crystallography Open Database"}, "ground_state": {"method": "r²SCAN", "program": "dft", "energy_above_hull_meV_per_atom": 7, "magnetic_order": "none"}, "notes_on_the_results": {"notes": ["The bands are r²SCAN's, corrected by a fit to HSE06's own levels at 38 k-points. Near the edges the fit misses a point that is left out of it by about 6 meV, on average.", "The bands have a gap of 0.33 eV, against a gap of 0.11 eV in r²SCAN with spin–orbit coupling. HSE06 was made self-consistent on a thin k-mesh, which can widen a narrow gap by about 0.05 eV.", "Within 0.3 eV of their bottom, the conduction bands have minima at the zone-boundary point k = (0, 0.5, 0.5) (one valley, shared by 2 bands). Here k is in the reciprocal axes of the conventional cell. Valleys with a barrier of under 15 meV between them count as one. Where two bands cross, the interpolation can make the crossing look like a valley.", "The sums count the calculated bands' states within 1.2 eV of the band edges, with BoltzTraP2's limit on the Fermi function's argument (fd._FD_XMAX) set to 60. For the second set, our script finds the mean squared velocity at each energy in bins of 0.005 meV, on up to eight randomly shifted k-meshes.", "BoltzTraP2 interpolated the bands from 1,268 k-points that symmetry leaves distinct, and misses further points near the edges by about 2 meV. The crystal's lattice planes lie up to 8.5 Å apart, so each k-point near a band edge was put on a line of 12 across the zone, at right angles to those planes. As a check, the sums were repeated with lines of half as many, and with a Fourier series that is smoother from one line to the next, each time with other random shifts. That changes the given tables of Seebeck coefficients and conductivities by 5% or less, with a coefficient's size taken as at least 86 μV/K and at most 500. Any that it changes by over 5%, or doesn't give, is null, as is an axis's coefficient wherever its conductivity is. So is any mass or power factor that rests on one, or itself changes by over 10%, or whose best doping isn't settled.", "The undoped crystal's own electrons and holes change the coefficient by 10 μV/K or more up to 10¹⁹ per cm³ at 600 K and up to 10¹⁹ at 900 K, and the second set's often at heavier doping and lower temperature too. Those values, of which some even have their sign reversed, hang on the gap, and on giving electrons and holes the same relaxation time.", "The highest power factor is sought among the dopings of 10¹⁷ to 10²¹ per cm³ that give the coefficient the carriers' own sign, and leave the Fermi level within 0.5 eV of the gap. At 900 K it is still rising at one of those limits.", "The remaining notes are on the crystal's structure and ground state.", "The crystal lies 7 meV per atom above another structure of this formula, one built by analogy with a form of CaAgAs, in space group P-62m.", "In r²SCAN, a gap as narrow as this crystal's is often half the real one, or less."]}, "run_times": {"this_property": ["r²SCAN+SOC single point with band energies, 21 runs (12 atoms, 60 k-points): from 17 s (bands at 8 k-points) to 5.6 min (bands at 84 k-points) on 16 vCPUs, summing to 35 min.", "Gaussian-process model of a hybrid's correction to the bands, 3 runs: 1 to 3 s each on 4 vCPUs, summing to 5 s.", "HSE06+SOC single point with band energies, 4 runs (12 atoms, 18 k-points, light settings): from 1.7 min to 2.3 min (both of those: bands at 6 k-points) on 32 vCPUs (AMD EPYC), summing to 7.9 min.", "BoltzTraP2, band interpolation and Boltzmann transport, 3 runs (12 atoms, 7 bands): from 17 s to 37 s (both of those: 1,268 irreducible k-points) on 4 vCPUs (AMD EPYC), summing to 85 s.", "BoltzTraP2, band interpolation and search for valleys (12 atoms, 7 bands, 353 irreducible k-points): 10 s on 4 vCPUs (AMD EPYC).", "Together these used 14 vCPU-hours."]}}